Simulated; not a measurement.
{"fragment": "acac", "formula": "C5H7O2", "covered_by": "Al*, 20 in the cell, or 10.9 a nm²", "abbreviations": {"acac": "acetylacetonate, C5H7O2"}, "face": "θ-CuAl₂(001)", "about": "Part of a network of reactions for the thermal atomic layer deposition of CuAl2 on itself. The slab was cut from the crystal at rev-vdW-DF2's lattice (a = 6.044, c = 4.870 Å), and is 7.1 Å thick, with its lowest 55% of atoms held and Al outermost. In rev-vdW-DF2 it had the lowest surface energy of 29 endings of 9 low-index faces that aren't polar, each in its smallest cell, at chemical potentials midway between those of the film's equilibria with its two neighbouring solids. In rev-vdW-DF2's tests of this slab with Cl, CO and an adatom, a finer k-mesh than the energies' moved an energy of adsorption by up to 0.07 eV (5.8%), a wider cell (where the site was the same) by 0.02 eV (1.8%), and more held layers by 0.10 eV (8.0%), where the percentages are of those energies' mean size. The film is taken to be this form of the crystal, though it may grow in another, or be amorphous.", "method": "Plane-wave PAW DFT in our DFT code. rev-vdW-DF2 made the structures and vibrations, from starts that learned potentials proposed, and r²SCAN+rVV10, optB88-vdW and RPBE are single points on those structures. optB88-vdW is close kin to rev-vdW-DF2, so their agreement shows little. RPBE has no dispersion, so it binds large fragments too weakly, to the slab and to each other. A star marks what is adsorbed. Energies are electronic, with no zero-point energy unless they say so. PET-MAD ran with D3 dispersion. The slab is Al80Cu30, with its lowest 60 atoms held, in a cell of 1.83 nm² by 27.5 Å, with a dipole correction. Its k-mesh is 2×2 shifted for structures and 3×3 for energies, which are extrapolated from a Gaussian smearing of 0.2 eV. Each energy had a search for lower electronic states. rev-vdW-DF2's also tested for a magnet, and the other methods have spin only where it found one. In a bond or a structure the slab's atoms are marked (s) and the layer's (l), and z is from the slab's highest atom under the layer alone. Atoms count as bonded within 1.22 times the sum of their covalent radii plus 0.1 Å, and hollows of different stacking aren't told apart. Wavenumbers are with the slab held still, so by the reduced mass the stretch of a bond to one of its atoms is too low, by up to about half where that atom is much the lighter. The layer is held still too, so the stretch of a heavy atom's bond to one of its light atoms can be several times too low. The layer serves as the surface. Its atoms stay near their places in the lowest arrangement found in which all touch the slab, and none of the slab's moves by over about 1.8 Å. Each energy is taken against that layer alone. Whatever the equation names is added to the whole layer. Whether such a layer would form, or last at a process's temperature, isn't tested here.", "the_layer_alone_in_rev-vdW-DF2": {"copies_by_their_bonds": {"Al to 4 Al and 1 Cu": 9, "Al to 2 Al": 7, "Al to 3 Al": 3, "Al to 1 Al": 1}, "contacts_of_bonding_length_between_copies": {"Al–Al": 31}}, "known_errors": ["Against 9 binding energies of H, O and small molecules on Ru, Rh and Ir, derived from measurements, the mean absolute error was 0.33 eV (29% of the mean size) in rev-vdW-DF2, 0.49 (43%) in r²SCAN+rVV10, 0.33 (29%) in optB88-vdW and 0.29 (25%) in RPBE. In rev-vdW-DF2, all of them were too strong. RPBE's error is mostly that of NH₃ and two alkanes, which it binds too weakly or not at all. In rev-vdW-DF2, 7 differences between them of over 0.2 eV (0.61 on average) were 25% off, and 100% had the right sign. So rev-vdW-DF2 missed our pass mark (0.2 eV and 25%, with differences under 50% off and 85% right in sign). Trends between faces are barely tested. No measured case had a halogen, a precursor or a large ligand, or was on Mo or a compound.", "That check is of clean faces. Among spectators only two values were checked, water's binding among O on Ru and CO's barrier to burning among O on Rh (with 0.44 of a layer, against the measured 0.5), and the mean absolute error was 0.18 eV (20% of the mean size) in rev-vdW-DF2, 0.33 (37%) in r²SCAN+rVV10, 0.18 (21%) in optB88-vdW and 0.27 (30%) in RPBE. These are too few for a pass.", "A lower arrangement may exist. A fragment that is no step's reactant has seldom had such a start.", "Of 161 random states and tops on covered faces, a search twice as long from another seed found one lower by over 0.1 eV for 29 (18%), by 1.12 eV at most, and only a higher one for 25. It found one for 1 of the 2 that had none.", "In 14 random cases with no spin in the narrower cells, VASP's r²SCAN+rVV10 gave the saddles' heights over their two ends within 0.008 eV of this program's on average (1.0% of their mean size), and 0.04 eV at worst."], "search": "The learned potential PET-MAD relaxed 112 starts, and then 96 changes to the lowest. Another learned potential relaxed the lowest again, with more starts. DFT relaxed 4 of the proposed structures.", "reaction": "5 CH4(g) + 2 H2O(g) → acac* + 8.5 H2(g)", "its_energy_eV": {"covered": {"rev-vdW-DF2": 2.95, "r²SCAN+rVV10": 3.41, "optB88-vdW": 2.55, "RPBE": 5.19, "range": "2.64 eV, 75% of their mean size (0.86 eV without RPBE)", "signs": "agree"}, "clean": {"rev-vdW-DF2": 2.55, "r²SCAN+rVV10": 3.07, "optB88-vdW": 2.19, "RPBE": 4.67}}, "rise_from_the_clean_face_eV": {"rev-vdW-DF2": 0.41, "r²SCAN+rVV10": 0.34, "optB88-vdW": 0.36, "RPBE": 0.51, "range": "0.17 eV, 42% of their mean size (0.07 eV without RPBE)", "signs": "agree"}, "in_rev-vdW-DF2": {"bonded": "C to 1 Al; O to 2 Al (×2)", "bonded_on_the_clean_face": "C to 1 Al (×2); O to 2 Al; O to 1 Al", "bonds_to_the_slab_Å": {"C5–Al(l)": [2.05], "O6–Al(l)": [1.86, 1.9], "O14–Al(l)": [1.87, 1.95]}, "own_bonds_Å": {"C1–C5": 1.51, "C5–O6": 1.54, "C5–C7": 1.49, "C7–C9": 1.35, "C9–C10": 1.49, "C9–O14": 1.4}, "bader_charge_e": -2.62, "bader_charges_e": {"C1": 0.02, "C5": -0.21, "O6": -1.44, "C7": -0.02, "C9": 0.4, "C10": 0.03, "O14": -1.47}, "work_function_eV": {"the_layer_alone": 4.34, "with_it": 3.9}, "structure_Å": "C1 0.00 0.00 4.53; H2 -0.88 -0.14 5.19; H3 0.09 -0.89 3.88; H4 0.90 0.02 5.17; C5 -0.09 1.28 3.74; O6 -1.37 1.18 2.89; C7 -0.22 2.50 4.59; H8 -0.88 2.49 5.47; C9 0.47 3.62 4.31; C10 0.46 4.90 5.06; H11 -0.19 4.83 5.94; H12 1.48 5.15 5.40; H13 0.11 5.73 4.43; O14 1.31 3.60 3.19; Al(l) 1.40 1.80 2.43; Al(l) -1.93 -0.28 1.90; Al(l) -1.57 2.48 1.51; Al(l) 1.60 4.90 1.88"}, "notes": ["Some of the clean face's values are from a cell of another width."], "doubts": ["Some of these results are doubtful; see the notes after them."], "notes_on_the_results": {"doubts": ["acac* moves an atom of the slab or the layer by 1.32 Å, so it doesn't simply lie on the face as that was cut.", "acac* on the clean face moves an atom of the slab by 0.8 Å, so it doesn't simply lie on the face as that was cut."]}, "run_times": ["a search for a fragment's layers with the learned potential PET-MAD (140 atoms): 4,751 s on 16 vCPUs (AMD EPYC).", "anneals by molecular dynamics, and relaxations with a learned potential, and not DFT (130 atoms): 130 s on one shared H100.", "relaxations with a learned potential, and not DFT, 2 runs (130 to 144 atoms): 2 to 34 s each on one shared H100.", "rev-vdW-DF2 relaxation of a slab in our DFT code, 9 runs (130 to 144 atoms): 127 to 835 s each on 16 vCPUs (AMD EPYC, Intel Xeon).", "rev-vdW-DF2 single point on a slab in our DFT code, with a search for lower electronic states, 4 runs (130 to 144 atoms): 57 to 857 s each on 16 vCPUs (AMD EPYC, Intel Xeon).", "a search for a fragment's poses with the learned potential PET-MAD (144 atoms): 1,603 s on 16 vCPUs (Intel Xeon).", "r²SCAN+rVV10 single point on a slab in our DFT code, with a search for lower electronic states, 2 runs (130 to 144 atoms): 550 to 555 s each on 16 vCPUs (Intel Xeon).", "optB88-vdW single point on a slab in our DFT code, with a search for lower electronic states, 2 runs (130 to 144 atoms): 93 to 98 s each on 16 vCPUs (AMD EPYC).", "RPBE single point on a slab in our DFT code, with a search for lower electronic states, 2 runs (130 to 144 atoms): 57 to 125 s each on 16 vCPUs (AMD EPYC).", "rev-vdW-DF2 force constants of an adsorbate by finite differences in our DFT code, 3 runs (144 atoms): 917 to 1,618 s each on 16 vCPUs (AMD EPYC, Intel Xeon)."]}